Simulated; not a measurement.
{"formula": "Ca2ZrWO6", "space_group": "P2_1/c", "property": "magnetic ordering temperature, exchange couplings and magnons", "method": {"name": "r²SCAN+U (U = 3 eV on W) fit to collinear orders' energies, with a classical Monte Carlo", "program": "The DFT code and UppASD 6.0.2", "known_error": "On oxides and fluorides with a U it was mostly too low, and came within a quarter of the measured ordering temperature for 7 of 9 in our first test but only 1 of 11 in a second, where it gave 0.1 to 2 times the measured one, and it was far too high for a ferromagnetic iodide."}, "notes": ["These values belong to the calculated collinear order, which may well not be the real one, and another order would have others.", "The couplings are from the energies of collinear orders, with the relaxed crystal held. 17 runs were made, in cells of up to 40 atoms. The k-meshes have 16 to 36 points.", "The model leaves out anisotropy, which can hold a collinear order against a small gain.", "The Curie–Weiss temperature is much rougher than an ordering temperature, and can have the wrong sign where couplings compete.", "A coupling's neighbours are the number of such pairs that an atom of its first site has, on average.", "With the same couplings, quantum spins S would have mean-field and Curie–Weiss temperatures (S + 1)/S times as large as these classical ones.", "With a U the couplings and magnons may still be too strong. Classical spins order too low, which can hide that in the temperature.", "The values leave out spin–orbit coupling.", "The remaining notes are on the crystal's structure and ground state.", "The gap in r²SCAN+U may be too narrow, but a U on Mo or W can also open a gap in a crystal that is really a metal.", "The magnetic orders were compared without spin–orbit coupling, which is strong on W, and can change which is lowest.", "r²SCAN+U can choose the wrong magnetic order, or give one to a crystal that really has none."], "caution": "Some of these results are doubtful; see the notes after them.", "values": {"neel_temperature_K": null, "mean_field_temperature_K": null, "curie_weiss_temperature_K": -39, "model_keeps_the_order": false, "magnon_bandwidth_meV": null, "mean_spins_with_what_they_induce_μB": {"W": 2.0}, "chief_couplings": [{"pair": "W–W", "distance_Å": 5.55, "neighbours": 2, "spins": "parallel", "J_meV": -0.75}, {"pair": "W–W", "distance_Å": 5.6, "neighbours": 4, "spins": "half opposed", "J_meV": 0.12}, {"pair": "W–W", "distance_Å": 5.6, "neighbours": 4, "spins": "half opposed", "J_meV": -0.04}, {"pair": "W–W", "distance_Å": 5.72, "neighbours": 2, "spins": "opposed", "J_meV": -2.67}, {"pair": "W–W", "distance_Å": 7.88, "neighbours": 2, "spins": "parallel", "J_meV": -0.55}, {"pair": "W–W", "distance_Å": 7.97, "neighbours": 2, "spins": "opposed", "J_meV": -1.17}]}, "structure": {"cell": {"a": 5.548, "b": 5.719, "c": 9.645, "beta": 125.19}, "sites": [["Ca", "4e", 0.2659, 0.0528, 0.7493], ["Zr", "2a", 0, 0, 0], ["W", "2d", 0.5, 0, 0.5], ["O", "4e", 0.1521, 0.0355, 0.2552], ["O", "4e", 0.2545, 0.7051, 0.0562], ["O", "4e", 0.3591, 0.2092, 0.0541]], "relaxed_in": "r²SCAN+U (U = 3 eV on W)", "starting_structure": "a guess, made by putting other elements into a known structure and scaling its cell"}, "ground_state": {"method": "r²SCAN+U", "program": "dft", "energy_above_hull_meV_per_atom": 57, "magnetic_order": "antiferromagnetic"}, "notes_on_the_results": {"notes": ["They are fitted to E = −Σ J e·e over pairs of unit vectors, so a positive J favours parallel spins. There are 6 couplings, out to 8.0 Å, which take in those of longer bonds. The fit has no separate term for one bond within that reach, at 7.97 Å, so its coupling is either missing or taken in by others. The fit misses the energies by 0.05 meV per spin, where those energies span 8.9 meV per spin. One of the orders lies 1.1 meV per spin below the calculated order.", "All of one atom's couplings add up to: W +5.11 meV. In such a sum each counts as positive where it favours this order. In the model, parallel spins lie 7.5 meV per spin above this order, with the structure held.", "Cooled in UppASD, the model ends in a spiral or canted state, 1.1 meV per spin below this order. That gain is 30.0% of the cooled state's energy. In that state the W–W pairs at 5.60 Å that are opposed in this order have a mean cosine of 0.00, and the W–W pairs at 7.88 Å that are parallel in this order have a mean cosine of −1.00.", "In a classical Monte Carlo (UppASD) the cooled state orders at 15 K, against 28 K in mean field. Since that state isn't the collinear order that was calculated, neither of its temperatures is given as a value.", "The remaining notes are on the crystal's structure and ground state.", "The lowest calculated mixture of competing phases rests on the fitted energy of W, with which that metal's compounds are usually off by 0.1 eV for each of its atoms, and seldom by over 0.3. Alloys and other metal-rich compounds of W are left out in r²SCAN+U, and one of them might lower the mixture."]}, "run_times": {"this_property": ["r²SCAN+U single point, 16 runs (spin-polarised): from 11 s (20 atoms, 36 k-points) to 27 s (40 atoms, 16 k-points) on 16 vCPUs (AMD EPYC), summing to 5.2 min.", "r²SCAN+U single point (20 atoms, 36 k-points, spin-polarised): 20 s on 4 vCPUs (AMD EPYC).", "UppASD, classical Heisenberg Monte Carlo temperature scan with the model's ground state (4 spins and 32 couplings per cell, supercells of some thousands of spins): 67 s on 16 vCPUs (AMD EPYC).", "Together these used 1.7 vCPU-hours."]}}